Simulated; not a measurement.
{"formula": "Zr5Bi", "space_group": "P-62m", "property": "plasma frequency and Fermi velocity", "method": {"name": "r²SCAN", "program": "The DFT code and BoltzTraP2 26.3.1", "known_error": "In our tests on 28 metals, its plasma frequencies missed the measured ones by 13% in the median and were mostly too high, most of all in the magnets Fe and FeSn, at 1.7 and 2.6 times the measured."}, "notes": ["BoltzTraP2 interpolated the bands from 133 irreducible k-points. The sums over the Fermi surface are at 300 K, without spin–orbit coupling. The plasma frequency is Drude's, unscreened. All electrons are taken to have one mean free path λ, which isn't calculated. Correlations that make electrons heavier are left out.", "These are the figures of the magnetic order that is given, and can change much with that order."], "caution": "The crystal's structure or ground state is in some doubt; see the notes after the results.", "values": {"plasma_frequency_eV": 2.84, "rms_fermi_velocity_1e5_m_per_s": 2.56, "resistivity_times_mean_free_path_1e-16_ohm_m2": 16.6, "lowest_plasma_frequency_eV": 2.62, "highest_plasma_frequency_eV": 3.24, "resistivity_times_mean_free_path_along_best_axis_1e-16_ohm_m2": 13.0, "resistivity_times_mean_free_path_along_worst_axis_1e-16_ohm_m2": 19.2, "spin_polarisation_of_current_percent": 6}, "structure": {"cell": {"a": 5.578, "c": 5.212}, "sites": [["Zr", "2c", "1/3", "2/3", 0], ["Zr", "3g", 0.3203, 0, 0.5], ["Bi", "1a", 0, 0, 0]], "relaxed_in": "r²SCAN", "starting_structure": "a calculated one from the Open Quantum Materials Database"}, "ground_state": {"method": "r²SCAN", "program": "dft", "energy_above_hull_meV_per_atom": 115, "magnetic_order": "ferromagnetic", "kind_of_order_is_decided_in_this_method": false}, "notes_on_the_results": {"notes": ["The plasma frequency is 2.62 eV in the ab plane and 3.24 along c, with a root mean square of 2.84.", "The resistivity times λ is 19.2 × 10⁻¹⁶ Ω m² in the ab plane and 13.0 along c, with a harmonic mean of 16.6.", "The mean plasma frequency is 2.07 eV for the majority spin and 1.95 eV for the minority spin, which add in squares. In these sums the two spins have 0.53 and 0.58 states per eV and atom, with root-mean-square velocities of 2.69 and 2.43 × 10⁵ m/s. With one relaxation time, the current's spin polarisation is 6%, in favour of the majority spin.", "The remaining notes are on the crystal's structure and ground state.", "Another structure of this formula, one from Alexandria in space group Cmmm, lies 61 meV per atom below the crystal.", "The magnetic order is undecided, since the lowest states are too close to rank with confidence. DFT often gives a metal weak moments that the real one lacks, so this one's may not be real."]}, "run_times": {"this_property": ["r²SCAN single point with band energies (6 atoms, 810 k-points, bands at 60 k-points, spin-polarised): 76 s on 4 vCPUs (Intel Xeon).", "r²SCAN single point with band energies, 2 runs (6 atoms, 810 k-points, spin-polarised): 19 s (bands at 320 k-points) and 36 s (bands at 133 k-points) on 16 vCPUs.", "BoltzTraP2, band interpolation and Boltzmann transport, 2 runs (6 atoms): 4 s (9 bands, 60 irreducible k-points) and 5 s (12 bands, 133 irreducible k-points) on 4 vCPUs (Intel Xeon).", "Together these used 20 vCPU-minutes."]}}